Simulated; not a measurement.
{"formula": "NaTi5Se8", "space_group": "C2/m", "property": "surface energy and work function", "of": {"face": "(2 0 -1)", "termination": "half a plane of Na, with Se at 1.05 Å beneath it as cut"}, "method": {"name": "r²SCAN on a slab", "program": "dft", "known_error": "In our r²SCAN tests on four faces of Fe and Ni, work functions were 0.25 to 1.0 eV too low, and Fe's mean surface energy matched measurement; other magnets' are untested."}, "notes": ["The slab was started in the crystal's magnetic order, and no other was tried at the face.", "The surface stress is rough: in our test on one face of a metal, it went from 0.8 to 1.9 N/m with the mesh and the thickness.", "The moments are sizes, for each element's outermost atoms, however deep those lie. Each is within a sphere whose radius is about 0.4 of its atom's shortest bond, so a change in that bond at the face changes the value by that alone.", "The cut leaves half of one plane on each side, and a face that ends in a whole plane can have very different values.", "The cut breaks 12.2 Na–Se (3.34 to 3.61 Å) and 4.9 Ti–Se (2.72 Å) bonds per nm², for the two new faces together.", "The slab is bare and stoichiometric. A learned potential (PET-OMat) chose its cut and starting positions, from which r²SCAN relaxed it, with its middle held. A reconstruction may have been missed, and no other thickness was tried.", "The remaining notes are on the crystal's structure and ground state.", "Without a U, r²SCAN can turn an insulating sulfide or selenide with moments into a metal, as r²SCAN did GaV₄S₈ in our tests, though most such metals had no gap in HSE06 either.", "r²SCAN can give a metal moments that are too large, or that the real one lacks, and can choose the wrong order."], "caution": "Some of these results are doubtful; see the notes after them.", "values": {"surface_energy_J_per_m2": 0.21, "work_function_eV": 3.78, "tensile_surface_stress_averaged_over_directions_N_per_m": 0.0, "outer_atoms_move_out_from_slab_middle_A": {"Na": -0.82}, "moment_within_spheres_of_topmost_atoms_μB": {"Ti": 0.35}, "their_moment_within_spheres_in_the_crystal_μB": {"Ti": 0.55}}, "structure": {"cell": {"a": 18.872, "b": 3.623, "c": 9.08, "beta": 104.78}, "sites": [["Na", "2a", 0, 0, 0], ["Ti", "2d", 0, 0.5, 0.5], ["Ti", "4i", 0.1488, 0, 0.4812], ["Ti", "4i", 0.2097, 0, 0.8523], ["Se", "4i", 0.0748, 0, 0.6714], ["Se", "4i", 0.2616, 0, 0.3446], ["Se", "4i", 0.3403, 0, 0.0037], ["Se", "4i", 0.4185, 0, 0.6944]], "relaxed_in": "r²SCAN", "starting_structure": "a calculated one from the Materials Project", "slab": {"atoms": 56, "thickness_A": 14.7, "surface_cell": {"a": 7.25, "b": 11.45, "gamma": 80.9}}}, "ground_state": {"method": "r²SCAN", "program": "dft", "energy_above_hull_meV_per_atom": 16, "magnetic_order": "ferromagnetic", "kind_of_order_is_decided_in_this_method": false}, "notes_on_the_results": {"notes": ["The atoms of so soft a crystal can stay where the learned potential left them, with forces under the limit, so the outer atoms' moves are unsure.", "The remaining notes are on the crystal's structure and ground state.", "The magnetic order is undecided, since the lowest states are too close to rank with confidence."]}, "run_times": {"this_property": ["The learned potential PET-OMat, first guess at the structure, which DFT may not use (14 atoms): 10 s on 4 vCPUs (Intel Xeon).", "The learned potential PET-OMat, screening and relaxations of candidate slabs, 3 runs (at most 96 atoms): from 66 s (1 face) to 7.7 min (16 faces) on 16 vCPUs, summing to 10 min.", "r²SCAN relaxation in a fixed cell, 3 runs (spin-polarised, cell with vacuum): from 75 s (28 atoms, 40 k-points, 6 steps) to 3.9 min (84 atoms, 8 k-points, 7 steps) on 16 vCPUs (AMD EPYC), summing to 8.4 min.", "r²SCAN single point, 6 runs (spin-polarised): from 62 s (14 atoms, 648 k-points) to 7.6 min (84 atoms, 18 k-points, cell with vacuum) on 16 vCPUs, summing to 17 min.", "Together these used 9.5 vCPU-hours.", "These runs were for 3 cuts of its faces together."]}}